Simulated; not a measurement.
{"formula": "Sc3Ga5O12", "space_group": "Ia-3d", "property": "point defect", "of": {"defect": "Ga vacancy", "site": ["Ga", "24d", 0.375, 0, 0.25]}, "method": {"name": "HSE06 supercell at one k-point, with the atoms held where r²SCAN left them after a search in PBEsol, and corrected for its size", "program": "VASP 6.6.1, with our DFT code for the band gap and the permittivities, and pydefect 0.10.1 for the correction"}, "notes": ["At a charge of −1 or above, the vacancy's holes can bond the anions around it in many ways. So further starting structures brought those anions together, or moved one towards the empty site. The most promising new structures, if any, were also relaxed in r²SCAN, and count where it finds them clearly lower. A still lower one isn't ruled out.", "Each charge's spin was chosen at a k-point that splits degenerate levels, and in PBEsol unless another came close there, so a higher one may be the true one. Only the nearest neighbours are listed, so longer bonds may be left out.", "The remaining notes are on the crystal's structure and ground state.", "The gap in r²SCAN is typically 20 to 30% too narrow, by our tests."], "caution": "Some of these results are doubtful; see the notes after them.", "values": {"host_band_gap_eV": 5.45, "stable_charges": [3, 2, 1, -3], "transition_levels": [{"charges": "+3/+2", "above_valence_band_eV": 1.19, "below_conduction_band_eV": 4.25}, {"charges": "+2/+1", "above_valence_band_eV": 1.58, "below_conduction_band_eV": 3.87}, {"charges": "+1/-3", "above_valence_band_eV": 2.23, "below_conduction_band_eV": 3.21}]}, "structure": {"cell": {"a": 11.95}, "sites": [["Sc", "24c", 0.125, 0, 0.25], ["Ga", "16a", 0, 0, 0], ["Ga", "24d", 0.375, 0, 0.25], ["O", "96h", 0.0242, 0.0596, 0.6519]], "relaxed_in": "r²SCAN", "starting_structure": "a calculated one from the Alexandria database"}, "ground_state": {"method": "r²SCAN", "program": "our DFT code", "energy_above_hull_meV_per_atom": 51, "magnetic_order": "none"}, "notes_on_the_results": {"notes": ["Charges from +3 to −3 were calculated, in a supercell of 80 atoms whose images lie 10.3 Å apart. There, at one mean-value k-point, away from Γ, VASP relaxed 47 defect structures with PBEsol, and then, with r²SCAN, the best at each charge that the defect held. A relaxation stops, often at its first step in the second functional, once it is predicted to gain under 4 meV more in the first or 8 meV in the second, and that gain is counted. One that runs out of steps may have up to 50 meV left. The size correction (after Kumagai and Oba) uses a static permittivity of 21. Of two sites it is on the one that is lowest at a charge of −3, by 0.97 eV in PBEsol. Its other charges were started only there, and on another site its levels may differ.", "VASP then ran HSE06 on seven of the defect's structures and on the perfect cell, with the atoms held. Those are the states that were stable in r²SCAN or might become so, and the hybrid hasn't tested any other charge. The valence-band top is the perfect cell's highest level, moved by r²SCAN's step from its k-point to the true top, and the gap of 5.4 eV is HSE06's by our DFT code.", "As the Fermi level rises through the gap, the defect's charge goes from +3 to +2, then +1, then −3. (+3/+2) lies 1.19 eV above the valence-band top and 4.25 eV below the conduction-band bottom. (+2/+1) lies 1.58 eV above the valence-band top and 3.87 eV below the conduction-band bottom. (+1/−3) lies 2.23 eV above the valence-band top and 3.21 eV below the conduction-band bottom. It takes more than one electron at once (negative U), and there the charge 0 lies 0.44 eV higher, −1 lies 0.19 eV higher and −2 lies 0.38 eV higher.", "Counting from the valence-band top, the study from r²SCAN's energies, in the same gap, has (+3/+2) at 0.97 eV; (+2/+1) at 1.59 eV; (+1/−3) at 2.11 eV.", "At a charge of −3, its 4 nearest O (at first 1.83 Å away) move about 0.1 Å outwards. At a charge of +1, one O atom nearby moves 1.6 Å, into the empty site, and then has 2 O at 1.43 to 1.46 Å. At a charge of +2, with one unpaired electron and 93% of the atoms' spin on three O, one O atom nearby moves 1.5 Å towards the site, and then has 2 O at 1.36 Å, while one other O atom moves 0.8 Å towards the site. At a charge of +3, with two unpaired electrons and 93% of the atoms' spin on four O, its 4 nearest O (at first 1.83 Å away) move about 0.5 Å inwards, and 4 atoms have between them formed 2 O–O bonds of 1.35 Å.", "At a charge of +3, HSE06 leaves a force of 1.7 eV/Å, net of any in the perfect cell, on an atom, so that state might gain up to some tenths of an eV by relaxing.", "HSE06 often makes so wide a gap too narrow, by a few tenths of an eV or, in the widest, by over 2 eV, so levels may lie further from one edge or both than is given, and one just inside the true gap may be missed."], "on_the_method": {"known_error": "This sort of defect wasn't checked systematically, but donors' levels deeper than 0.1 eV were 0.3 eV from measured ones on average, and anion vacancies' 0.5 eV."}}, "run_times": {"this_property": ["Our DFT code, r²SCAN single point (80 atoms, 3×3×3 k-mesh): 19 s on 4 vCPUs (Intel Xeon 6975P-C).", "Our DFT code, HSE06 single point (80 atoms, 2×2×2 k-mesh): 4.2 min on 16 vCPUs (Intel Xeon).", "Our DFT code, r²SCAN single point with band energies (80 atoms, 3×3×3 k-mesh, bands at 4 k-points): 25 s on 4 vCPUs (Intel Xeon 6975P-C).", "Our DFT code, r²SCAN DFPT Γ-point phonons, permittivity and Born charges with their ground state (80 atoms, 3×3×3 k-mesh, further k-points of its own for the field's response): 11 s on one H100 GPU.", "pydefect, finite-size charge corrections, 59 runs: 2 to 5 s each on 4 vCPUs, summing to 2.3 min.", "Its runs, timed or not, include those on the perfect crystal, and the semilocal search for the defect's structures."]}}